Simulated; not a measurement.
{"formula": "NaLi2CeBr6", "space_group": "R3", "property": "effective masses", "method": {"name": "r²SCAN+U without spin–orbit coupling or phonons, as the bare bands' conductivity masses, averaged over each edge's carriers at 300 K", "program": "The DFT code and BoltzTraP2 26.3.1"}, "notes": ["A carrier's mass is the harmonic mean over directions.", "The distance to the next band is the least at one k-point, among the states within 0.1 eV of the edge.", "A density-of-states mass is that of one band with both spins which would hold as many carriers.", "The moments are held in their order, which a real crystal may have lost at 300 K. Another order, even of nearly the same energy, can halve or double a heavy mass.", "Values are capped at 50 mₑ. A heavier mass is only rough, and the interpolation's noise can make it far too light.", "These masses can depend strongly on the U, and with the same U two codes differed by a quarter in one of our tests. Real carriers in such a crystal may hop as small polarons, which are left out.", "Coordinates of k are in the reciprocal axes of the conventional cell.", "The remaining notes are on the crystal's structure and ground state.", "In our tests on UO₂, CeO₂ and CeF₃, the gap in r²SCAN+U was about 1 to 3 eV too narrow (against the measured gaps in Chen and Kaltsoyannis, J. Phys. Chem. C 126, 11426, 2022; Lukens et al., Chemical Science, 2023; and Itoh et al., Journal of Luminescence, 2009).", "r²SCAN+U can choose the wrong magnetic order, or give one to a crystal that really has none."], "caution": "Some of these results are doubtful; see the notes after them.", "values": {"electron_mass_mₑ": "over 50", "electron_masses_by_direction_mₑ": {"in the ab plane": "over 50", "along c": "over 50"}, "electron_density_of_states_mass_mₑ": 39, "effective_density_of_conduction_states_at_300_K_per_cm3": 6e+21, "conduction_bottom_at": "zone-boundary point k = (0.5, 0, 0.5)", "distance_to_the_next_conduction_band_of_its_spin_eV": 0.0, "distance_to_the_conduction_bottom_of_the_other_spin_eV": 0.84, "hole_mass_mₑ": "over 50", "hole_masses_by_direction_mₑ": {"in the ab plane": "over 50", "along c": "over 50"}, "hole_density_of_states_mass_mₑ": 26, "effective_density_of_valence_states_at_300_K_per_cm3": 3.3e+21, "valence_top_at": "zone-boundary point k = (0, 0.5, 1)", "distance_to_the_next_valence_band_of_its_spin_eV": 1.28, "distance_to_the_valence_top_of_the_other_spin_eV": 1.27}, "structure": {"cell": {"a": 7.148, "c": 19.485}, "sites": [["Na", "3a", 0, 0, 0], ["Li", "3a", 0, 0, 0.1994], ["Li", "3a", 0, 0, 0.7016], ["Ce", "3a", 0, 0, 0.5055], ["Br", "9b", 0.0335, 0.3417, 0.7703], ["Br", "9b", 0.0409, 0.7007, 0.2704]], "relaxed_in": "r²SCAN+U (U = 1 eV on Ce)", "starting_structure": "a calculated one from the Alexandria database"}, "ground_state": {"method": "r²SCAN+U", "program": "dft", "energy_above_hull_meV_per_atom": 28, "magnetic_order": "ferromagnetic", "kind_of_order_is_decided_in_this_method": false}, "notes_on_the_results": {"notes": ["Electrons, whose edge lies at the zone-boundary point k = (0.5, 0, 0.5): 340 mₑ in the ab plane and 820 along c, with a harmonic mean of 420. Their density-of-states mass, that of one band with both spins which would hold as many carriers as all their valleys do, is 38.7 mₑ. At the edge's own wavevector, the next band of its spin lies 0.02 eV higher. Among the states within 0.1 eV of the edge, that vertical distance falls to zero. The other spin's edge lies about 0.84 eV higher.", "The valence band comes within 0.02 eV of its top at the zone-boundary point k = (0.5, 0, 0.5) too.", "Holes, whose edge lies at the zone-boundary point k = (0, 0.5, 1): 5900 mₑ in the ab plane and 85000 along c, with a harmonic mean of 8600. Their band comes within 0.02 eV of that edge at the zone-boundary point k = (0.5, 0, 0.5), where the gap counts as direct. Their density-of-states mass, that of one band with both spins which would hold as many carriers as all their valleys do, is 25.8 mₑ. At the edge's own wavevector, the next band of its spin lies 1.34 eV lower. Among the states within 0.1 eV of the edge, that vertical distance falls to about 1.28 eV. The other spin's edge lies about 1.27 eV lower.", "The gap of these bands, 2.14 eV, is well under HSE06's, 4.83, so their edges may be other states than the real ones, or have other shapes.", "The conduction band may be cerium's 4f, which r²SCAN misplaces.", "The interpolation failed our checks on a uniform k-mesh of 216 points, so these masses are from one of 512, with any finer points near the band edges.", "The remaining notes are on the crystal's structure and ground state.", "The magnetic order is undecided, since the lowest states are too close to rank with confidence. The spins lie 7.1 Å or more apart and hardly couple, so they would be paramagnetic at all but the lowest temperatures."], "on_the_method": {"known_error": "We have no test on magnets or on bands as narrow as its electrons' and holes', whose masses depend strongly on the functional and the U, and whose real carriers often hop as small polarons."}}, "run_times": {"this_property": ["r²SCAN+U single point with band energies, 10 runs (10 atoms, 162 k-points, spin-polarised): from 19 s (bands at 28 k-points) to 2.5 min (bands at 320 k-points) on 16 vCPUs, summing to 11 min.", "BoltzTraP2, band interpolation and Boltzmann transport, 2 runs (10 atoms, 4 bands): 4 s (40 irreducible k-points) and 5 s (90 irreducible k-points) on 4 vCPUs (AMD EPYC).", "Together these used 3.0 vCPU-hours."]}}